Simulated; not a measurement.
{"formula": "Ge2AsTe6", "space_group": "C2/c", "property": "Bader charges", "method": {"name": "r²SCAN+rVV10, with Bader's analysis of the density", "program": "our DFT code", "known_error": "In our tests on over 100 crystals, our DFT code's and VASP's mean charges of an element differed by 0.01 e in the median, and by about 0.3 e at most, in perchlorates, where our DFT code's match a calculation with all the electrons."}, "notes": ["Sites are numbered by element in the order of the structure's list, and are given only where an element's atoms differ by 0.05 e or more.", "A Bader charge is not an oxidation state: in a salt it's usually smaller, and in an alloy it also counts how the atoms share the space.", "Our own script averages the atoms' charges, and gives any maximum of the density on a bond between two like atoms of a non-metal or metalloid to those atoms.", "Electrons between the atoms, as in an electride, count as an atom's unless the density has a maximum there.", "The values leave out spin–orbit coupling."], "structure": {"cell": {"a": 13.965, "b": 11.479, "c": 7.166, "beta": 117.08}, "sites": [["Ge", "8f", 0.2152, 0.0804, 0.4698], ["As", "4e", 0, 0.4194, 0.25], ["Te", "8f", 0.0732, 0.089, 0.0262], ["Te", "8f", 0.1303, 0.2791, 0.5737], ["Te", "8f", 0.1516, 0.3964, 0.081]], "relaxed_in": "r²SCAN+rVV10", "starting_structure": "a calculated one from the Alexandria database"}, "values": {"mean_charges_e": {"Ge": 0.39, "As": 0.13, "Te": -0.15}, "charges_of_unlike_sites_e": {"Te1": -0.07, "Te2": -0.13, "Te3": -0.25}, "mean_basin_volumes_Å3": {"Ge": 18.6, "As": 21.0, "Te": 32.9}}, "ground_state": {"method": "r²SCAN+rVV10", "program": "our DFT code", "energy_above_hull_meV_per_atom": 96, "magnetic_order": "none"}, "run_times": {"this_property": ["Our DFT code, r²SCAN+rVV10 single point with Bader charges (18 atoms, 180 k-points): 35 s on 16 vCPUs (AMD EPYC)."]}}